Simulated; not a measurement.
{"formula": "Rh5IrPd2", "space_group": "I4/mmm", "property": "optical response and colour of a metal", "method": {"name": "r²SCAN", "program": "dft", "known_error": "In our tests on 21 metals, its reflectance near 633 nm missed the measured one by 4 percentage points in the median, but by 19 to 28 in copper, TiN and AuAl₂, and in an earlier test by 38 in VN."}, "notes": ["The spectrum is that of independent particles, without local fields or spin–orbit coupling. The free electrons' damping isn't calculated, but taken as 0.1 eV. The transitions between bands are smeared by 0.1 eV, and their lifetimes, which would smooth peaks and dips, are left out.", "A reflectance is a flat surface's at normal incidence, and the colour is that of its mirror reflection in daylight. They and ε are means over polarisations. The film is free-standing and has that mean ε, and the sunlight is AM1.5G. The sphere is far smaller than the wavelength, and a value for a range is a mean over photon energy.", "The lowest plasmon is taken as the first energy at which ε₁ rises through zero with an ε₂ under 2, or under 5 if that zero is sharp. The strongest peak of energy loss can lie far higher. Over 8 eV ε₁ often grazes zero, so the plasmon can be many eV wide, and another zero could have counted. Its energy hasn't been tested against measurement."], "structure": {"cell": {"a": 3.829, "c": 15.369}, "sites": [["Rh", "2a", 0, 0, 0], ["Rh", "8g", 0, 0.5, 0.1203], ["Ir", "2b", 0, 0, 0.5], ["Pd", "4e", 0, 0, 0.2492]], "relaxed_in": "r²SCAN", "starting_structure": "a calculated one from the Alexandria database"}, "values": {"unscreened_plasma_energy_of_free_electrons_eV": 6.67, "least_unscreened_plasma_energy_over_polarisations_eV": 6.01, "polarisation_of_plasmon_and_onset": "across c", "lowest_plasmon_eV": 8.77, "interband_onset_eV": null, "reflectance_percent": {"450 nm": 76, "550 nm": 80, "633 nm": 82, "650 nm": 82}, "permittivity_at_633_nm": {"ε1": -34, "ε2": 29}, "interband_ε2": {"0.5 eV": 274, "0.75 eV": 142, "1 eV": 79, "1.25 eV": 51, "1.5 eV": 41, "2 eV": 27, "3 eV": 15, "5 eV": 4.1}, "plasmonic_quality_−ε1/ε2_at_633_nm": 1.2, "colour_CIELAB": {"L*": 92, "a*": -1, "b*": 3, "C*": 3}, "sunlight_absorbed_by_an_opaque_piece_percent": 17, "daylight_through_a_10_nm_film_percent": 12, "width_of_hyperbolic_range_eV": 0.0, "absorption_of_a_small_sphere_in_water_um2_per_um3": {"400 to 700 nm": 7.2, "700 to 1350 nm": 1.4}, "mean_interband_ε2_from_800_to_2500_nm": 102}, "ground_state": {"method": "r²SCAN", "program": "dft", "energy_above_hull_meV_per_atom": 44, "magnetic_order": "none"}, "notes_on_the_results": {"notes": ["The free electrons' plasma energy is 6.67 eV (7.0 across c and 6.0 along c). The plasmon is given for light polarised across c, where the crystal conducts best. With the transitions between bands, the lowest plasmon lies at 8.77 eV, where that polarisation's ε₁ rises through zero and ε₂, with the free electrons' part, is 1.6.", "For light polarised across c, the ε₂ of the transitions between bands is already over 1 at 0.3 eV, the lowest energy that is looked at, so no onset is given. A clear window, in which it stays under 1 just above the plasmon, is looked for only where the plasmon lies under 5 eV.", "The absorption of a small sphere of it in water has no strong, clear peak between 0.5 and 5 eV, but rises to 95 μm² per μm³ by 5 eV. The sphere's plasmon needs ε₁ near −3.5 and a small ε₂."]}, "run_times": {"this_property": ["r²SCAN single point with independent-particle optics (8 atoms, 512 k-points, 148 bands, k·p interpolation between the k-points): 2.6 min on 4 vCPUs (AMD EPYC)."]}}